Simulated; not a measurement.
{"formula": "CuAuAl2", "space_group": "Pmm2", "property": "relaxed structure and formation energy", "method": {"name": "r²SCAN", "program": "our DFT code", "known_error": "On alloys and other crystals with few anions or none in our tests, it missed measured formation enthalpies by 0.05 eV per atom and volumes by 1.5% on average. Its competing phases and elements may have used any of our builds. Put on one zero, their energies agreed within 0.13 meV per atom in nine of ten, but about one magnetic run in fifty ended in another state."}, "notes": ["A learned potential took the relaxation's first steps, and DFT finished it. No distortion of lower symmetry was looked for, except any that an order of spins or orbitals brings, so the crystal may be unstable against one.", "The values with spin–orbit coupling rest on a further run, with no atom moved. All the others leave it out. In our tests on six compounds, our DFT code and VASP differed by 0.01 eV per atom on average in the coupling's effect on the formation energy.", "The hull is built from a list of measured and predicted phases of these elements, in the same method. Most of those were relaxed by a learned potential and then loosely by DFT, which in a few left the potential's cell as it was.", "In our tests the cohesive energies of 22 transition metals missed by 0.4 eV per atom on average, and a compound carries its elements' errors in proportion.", "The states at the Fermi level are averaged over about 0.1 eV.", "A label such as Al1 counts that element's sites, in the structure's order.", "The formation energy is relative to fcc Cu, fcc Au and fcc Al.", "Our list of phases has no other structure of this formula, so none was compared."], "structure": {"cell": {"a": 3.085, "b": 3.679, "c": 5.242}, "sites": [["Cu", "1a", 0, 0, 0], ["Au", "1d", 0.5, 0.5, 0.294], ["Al", "1a", 0, 0, 0.5158], ["Al", "1d", 0.5, 0.5, 0.8031]], "relaxed_in": "r²SCAN", "before_relaxation": {"source": "a calculated one from the Alexandria database", "space_group": "Pmm2", "cell": {"a": 3.245, "b": 3.62, "c": 5.27}, "sites": [["Cu", "1a", 0, 0, 0], ["Au", "1d", 0.5, 0.5, 0.2995], ["Al", "1a", 0, 0, 0.5163], ["Al", "1d", 0.5, 0.5, 0.8067]]}}, "values": {"formation_energy_eV_per_atom": -0.243, "energy_above_hull_meV_per_atom": 135, "cohesive_energy_eV_per_atom": 3.87, "band_gap_eV": 0.0, "states_at_fermi_level_per_eV_per_atom": 0.25, "unenhanced_sommerfeld_coefficient_mJ_per_K2_per_mol_of_atoms": 0.58, "density_g_per_cm3": 8.78, "volume_Å3_per_atom": 14.88, "magnetic_order": "none", "formation_energy_with_spin_orbit_eV_per_atom": -0.26, "band_gap_with_spin_orbit_eV": 0.0, "states_at_fermi_level_with_spin_orbit_per_eV_per_atom": 0.25, "dimensions_of_bonding": 3, "is_polar": true, "nearest_neighbours_Å": {"Cu–Al": 2.54, "Au–Al": 2.57}, "neighbours": {"Cu": "6 Al (1 at 2.54, 4 at 2.61 and 1 at 2.70 Å), 4 Au at 2.85 Å and 2 Cu at 3.09 Å [cuboctahedron]", "Au": "6 Al (1 at 2.57 and 5 at 2.67 Å), 4 Cu at 2.85 Å and 2 Au at 3.09 Å [cuboctahedron]", "Al1": "2 Cu at 2.54 and 2.70 Å, 4 Au at 2.67 Å and 6 Al (4 at 2.83 and 2 at 3.09 Å) [cuboctahedron]", "Al2": "2 Au at 2.57 and 2.67 Å, 4 Cu at 2.61 Å and 6 Al (4 at 2.83 and 2 at 3.09 Å) [cuboctahedron]"}, "lowest_mixture_of_other_formulas": [{"formula": "AuAl2", "space_group": "Fm-3m", "share_of_atoms": 0.6, "formation_energy_eV_per_atom": -0.483, "structure_is_from": "the Materials Project"}, {"formula": "Cu3Al", "space_group": "Pmmn", "share_of_atoms": 0.2, "formation_energy_eV_per_atom": -0.199, "structure_is_from": "the Materials Project"}, {"formula": "Cu2AuAl", "space_group": "Pmmn", "share_of_atoms": 0.2, "formation_energy_eV_per_atom": -0.245, "structure_is_by_analogy": true}], "energy_above_that_mixture_meV_per_atom": 135}, "notes_on_the_results": {"notes": ["No lower state came from starting with parallel spins."]}, "run_times": {"relaxation_and_ground_state": ["The learned potential PET-MAD, first guess at the structure, which DFT may not use (4 atoms): 11 s on 4 vCPUs (AMD EPYC).", "Our DFT code, r²SCAN single point, 4 runs (4 atoms): from 8 s (540 k-points, light settings) to 17 s (540 k-points, spin-polarised, light settings) on 4 vCPUs (Intel Xeon), summing to 55 s.", "Our DFT code, r²SCAN relaxation (4 atoms, 630 k-points, 10 steps): 49 s on 4 vCPUs (Intel Xeon).", "Our DFT code, r²SCAN relaxation (4 atoms, 3,510 k-points, 8 steps): 12 s on 16 vCPUs (AMD EPYC).", "Our DFT code, r²SCAN single point with band energies (4 atoms, 720 k-points, bands at 569 k-points): 24 s on 4 vCPUs (Intel Xeon).", "Our DFT code, r²SCAN single point with density of states (4 atoms, 2,816 k-points): 46 s on 4 vCPUs (Intel Xeon).", "Our DFT code, r²SCAN+SOC single point with density of states (4 atoms, 2,816 k-points): 20 s on 16 vCPUs (AMD EPYC).", "Together these used 21 vCPU-minutes."]}}